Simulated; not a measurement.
{"formula": "Ce6PuCoTl2", "space_group": "Fm-3m", "property": "Bader charges", "method": {"name": "r²SCAN, with Bader's analysis of the density", "program": "our DFT code", "known_error": "In our tests on over 100 crystals, our DFT code's and VASP's mean charges of an element differed by 0.01 e in the median, and by about 0.3 e at most, in perchlorates, where our DFT code's match a calculation with all the electrons."}, "notes": ["A Bader charge is not an oxidation state: in a salt it's usually smaller, and in an alloy it also counts how the atoms share the space.", "Our own script averages the atoms' charges, and gives any maximum of the density on a bond between two like atoms of a non-metal or metalloid to those atoms.", "Electrons between the atoms, as in an electride, count as an atom's unless the density has a maximum there.", "The values leave out spin–orbit coupling.", "The remaining notes are on the crystal's structure and ground state.", "r²SCAN leaves the 4f electron of trivalent Ce at the Fermi level, which can make an insulator a metal. A partly filled 4f shell has several states in r²SCAN, and a calculation can end in one that is up to 0.1 eV per atom above the lowest. r²SCAN puts the magnetic metals Cr, Fe and Co too low in energy beside many of their compounds, so one that has been made can seem unstable, most of all where that element is among its competing phases.", "DFT can miss strong correlation in the 5f bands of plutonium, so the real states at the Fermi level may be quite different."], "caution": "The crystal's structure or ground state is in some doubt; see the notes after the results.", "structure": {"cell": {"a": 10.194}, "sites": [["Ce", "24e", 0.2404, 0, 0], ["Pu", "4a", 0, 0, 0], ["Co", "4b", 0.5, 0.5, 0.5], ["Tl", "8c", 0.25, 0.25, 0.25]], "relaxed_in": "r²SCAN", "starting_structure": "a calculated one from the Alexandria database"}, "values": {"mean_charges_e": {"Ce": 0.84, "Pu": -0.9, "Co": -1.38, "Tl": -1.36}, "mean_basin_volumes_Å3": {"Ce": 24.1, "Pu": 19.9, "Co": 20.2, "Tl": 40.2}}, "ground_state": {"method": "r²SCAN", "program": "our DFT code", "energy_above_hull_meV_per_atom": 13, "magnetic_order": "antiferromagnetic", "kind_of_order_is_decided_in_this_method": false}, "notes_on_the_results": {"notes": ["The remaining notes are on the crystal's structure and ground state.", "The magnetic order is undecided, since the lowest states are too close to rank with confidence. DFT often gives a metal weak moments that the real one lacks, so this one's may not be real."]}, "run_times": {"this_property": ["Our DFT code, r²SCAN single point with Bader charges (20 atoms, 216 k-points, spin-polarised): 9.1 min on 16 vCPUs (Intel Xeon)."]}}